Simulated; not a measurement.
{"formula": "CrI3", "space_group": "R-3", "property": "electronic permittivity and Born charges", "method": {"name": "HSE06 perturbation theory, with the ions held, on the structure from r²SCAN+U+rVV10 (U = 1 eV on Cr), in its magnetic order", "program": "dft", "known_error": "In our tests of HSE06 on 15 magnetic insulators, beside four in which it gave no value or didn't finish, the electronic permittivity was typically 6% from the measured one, and no crystal's mean error was much over 10%, except in two compounds of Eu, whose values were 20 and 51% too high, but no tested crystal was made of layers or chains."}, "notes": ["The indices and the reflectance, at normal incidence, hold well below the gap and above the vibrations, and the polarisability is by Clausius and Mossotti's relation. A single permittivity is a mean over directions, and the single index and the reflectance follow from the mean electronic permittivity. The principal indices are listed lowest first, and the birefringence is their spread.", "Tensors have x along a and y in the plane of a and b, and a Born tensor is that of the atom at its site's listed position, with a row for each direction of the field.", "The structure's stability wasn't tested in HSE06.", "The values leave out spin–orbit coupling.", "The remaining notes are on the crystal's structure and ground state.", "In our tests on five chlorides and bromides, the gap in r²SCAN with a U was up to 1.5 eV too narrow.", "With spin–orbit coupling a gap in r²SCAN+U+rVV10 is usually too narrow, so it needn't be nearer the real one than the gap without.", "r²SCAN+U+rVV10 can choose the wrong magnetic order, or give one to a crystal that really has none."], "caution": "Some of these results are doubtful; see the notes after them.", "structure": {"cell": {"a": 6.914, "c": 19.917}, "sites": [["Cr", "6c", 0, 0, 0.1663], ["I", "18f", 0.0014, 0.3518, 0.4212]], "relaxed_in": "r²SCAN+U+rVV10 (U = 1 eV on Cr)", "starting_structure": "a calculated one from the Open Quantum Materials Database"}, "values": {"electronic_permittivity": 5.85, "refractive_index": 2.42, "principal_refractive_indices": [2.202, 2.521, 2.521], "birefringence": 0.318, "reflectance_below_the_gap": 0.172, "electronic_polarisability_Å3_per_formula_unit": 20.3, "electronic_permittivity_tensor": [[6.35, 0, 0], [0, 6.35, 0], [0, 0, 4.85]], "born_charges_e": [{"site": "Cr", "mean": 2.1, "tensor": [[2.61, 0.01, 0], [-0.01, 2.61, 0], [0, 0, 1.1]]}, {"site": "I", "mean": -0.7, "tensor": [[-1.15, -0.46, 0.24], [-0.45, -0.58, -0.31], [0.2, -0.24, -0.37]]}]}, "ground_state": {"method": "r²SCAN+U+rVV10", "program": "dft", "energy_above_hull_meV_per_atom": 0, "magnetic_order": "ferromagnetic"}, "notes_on_the_results": {"notes": ["Where the gap without exact exchange is narrow or closed, as it is here, HSE06's electronic permittivity can be far off."]}, "run_times": {"this_property": ["HSE06 single point (8 atoms, 50 k-points, spin-polarised): 33 s on 16 vCPUs (AMD EPYC).", "HSE06 DFPT permittivity and Born charges with their ground state (8 atoms, 50 k-points, further k-points of its own for the field's response, spin-polarised): 5.5 min on 32 vCPUs (AMD EPYC).", "Together these used 3.1 vCPU-hours."]}}